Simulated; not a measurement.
{"material": "amorphous SiO₂/largely crystalline HfO₂ with an oxide layer of 50% Ag and 50% Sr, at 10.9×10¹⁴ cations/cm²", "family": "thinner and thicker dipole layers between amorphous silica and largely crystalline hafnia", "design": {"dopant": "Ag", "codopant": "Sr", "share": 50, "cations": 12}, "added_cations_1e14_per_cm2": {"Ag": 5.44, "Sr": 5.44}, "method": "Learned potentials made this structure. NEP89 quenched the two films, and PET-MAD relaxed them, and then, with every mass set to 25 u, melted the middle of the stack at 5000 K, held it at 3200 K for 4.5 ps, cooled it to 1400 K in 9 ps and then to 100 K, and relaxed it. r²SCAN at 500 eV (PAW, Γ point, dipole correction) then relaxed it for up to 12 steps, towards 0.12 eV/Å. Atoms tagged 0 stayed where the potentials put them, and those tagged 2 moved as one body. The undoped stacks' and crystalline oxides' values were calculated beforehand in the DFT code, with the same PAW files. A threshold shift is the vacuum step of a blank, which is the same stack with a layer of HfO₂, less this stack's. The blank's layer has as many cations as this one. What HSE06 adds to the blank is taken from a blank with eight. No cell was tested for whether bonds still join the silica to the hafnia.", "check_against_measurements": "At this dose the method failed its check. With La, Al and Y, mean shifts from the blank were 0.37 V off, where predicting no shift gives 0.29, though the three came out in the measured order. From the stack with no layer, which wasn't the check's zero, they were 0.20 V off. The measured values were interpolated or scaled from other doses, and the other elements and quantities are unchecked at this one. No measured shift was compared for Ag. Measured with Sr alone, in other stacks: the most negative of five caps of unknown dose (Kirsch et al., Applied Physics Letters, 2008), whose shifts were 0.25 to 0.6 V in size (Sivasubramani et al., VLSI Symposium 2007).", "limits": "There is no silicon channel, gate metal or fixed charge, and the layer was put at the interface by hand. The potentials have no explicit long-range electrostatics. PET-MAD's energies favour large dipoles more than r²SCAN's do, so it probably exaggerates differences between layers. The slab's free faces can set its gap. The melt's height is fixed by an assumed volume for each oxide, which the added thickness mostly repeats.", "note": "This is one small glass. Its step scatters from glass to glass by 0.6 to 1.2 V, depending on the layer, so only the mean of many is a prediction. A state's shares are as the DFT code divides it among the atoms, and another division would give other shares.", "zero_of_the_shifts": "The blank only adds HfO₂ to HfO₂, which should shift nothing, yet its vacuum step lies 0.41 ± 0.05 V from that of the stack with no layer, for an unknown cause. So the zero of these shifts is unsure by about that much, and those from the blank were mostly more negative than the measured ones.", "threshold_shift_of_all_cells_V": {"mean": -1.502, "standard_error": 0.084, "cells": 121, "mean_from_the_stack_with_no_layer": -1.075}, "r2SCAN": {"vacuum_step_hafnia_less_silica_eV": -1.605, "slab_gap_eV": 2.407, "highest_filled_state_shares": {"O": 0.38, "Si": 0.02, "Hf": 0.0, "Sr": 0.01, "Ag": 0.59}, "lowest_empty_state_shares": {"O": 0.45, "Si": 0.02, "Hf": 0.08, "Sr": 0.04, "Ag": 0.41}, "threshold_shift_V": -0.44, "largest_force_left_eV_per_angstrom": 0.12, "dopants": {"Ag": {"effective_coordination_number": 2.59, "oxygen_bond_angstrom": 2.18, "share_of_its_oxygens_on_Si": 0.71, "share_of_its_oxygens_on_Hf": 0.29}, "Sr": {"effective_coordination_number": 5.3, "oxygen_bond_angstrom": 2.512, "share_of_its_oxygens_on_Si": 0.36, "share_of_its_oxygens_on_Hf": 0.61}}, "Si_O_Si_bridges": 43, "oxygens_on_one_Si": 10, "O_O_bonds": 0}, "structure_from_the_learned_potentials": {"cell_angstrom": [10.5, 10.5, 30.0], "elements": "O O O O Si O O Si O O O Si O O Si O O Si O O O O O O O O O O Si O Si O Si O O Si O Si O O O O Si O Si O O Si O O Si Si Si O O Si O O O O O Si Si O Si Si O Si Si Si O O O O O O O O O O Hf Hf Hf Hf Hf O Hf O O Hf Hf O O O O O O O O Hf O O O Hf Hf O Hf O O Hf Hf O Hf O O Hf O O O O O O Hf O O Hf Hf Hf O O Hf Hf Hf O Hf O O O O O O O O O O O Sr Sr Ag Sr O Ag Sr Ag O O Ag O Sr Sr Ag O O O Ag", "tags": "010000101011000010001100101101100111011101101010101010001111111000110110212121212221211122121222221122121221111222212111122112112111222211111221111111111111111111111", "positions_angstrom": [[1.927, 1.31, 7.716], [7.04, 10.494, 12.048], [3.949, 4.829, 5.945], [0.362, 1.265, 5.595], [1.901, 1.433, 6.083], [4.692, 8.739, 5.461], [9.381, 4.675, 17.21], [2.369, 4.428, 6.075], [1.546, 1.259, 12.469], [0.579, 6.617, 7.519], [0.009, 6.868, 12.257], [6.389, 4.758, 13.209], [9.398, 4.539, 7.296], [5.057, 4.369, 8.146], [8.849, 8.543, 6.141], [2.846, 0.21, 5.569], [0.772, 9.298, 12.068], [0.757, 1.27, 8.833], [10.086, 7.746, 5.42], [2.122, 8.178, 5.94], [8.315, 9.509, 9.879], [7.284, 5.878, 12.377], [7.41, 8.107, 5.508], [7.438, 3.297, 8.521], [6.753, 3.192, 12.802], [5.612, 6.641, 6.755], [4.402, 8.088, 9.7], [2.248, 7.411, 10.943], [5.364, 5.053, 6.715], [9.128, 3.652, 11.177], [1.111, 2.661, 13.166], [6.166, 9.104, 7.579], [8.04, 3.655, 7.044], [1.065, 3.826, 11.991], [0.239, 5.099, 9.648], [9.056, 8.182, 9.306], [9.86, 1.13, 8.028], [1.665, 0.005, 11.461], [4.906, 4.606, 12.518], [0.676, 2.626, 9.674], [2.357, 2.89, 5.522], [6.594, 8.049, 11.119], [3.048, 3.573, 15.637], [6.804, 4.389, 6.234], [0.103, 3.787, 10.619], [1.598, 4.3, 7.531], [5.721, 10.206, 9.75], [5.981, 8.136, 6.271], [4.326, 1.901, 12.526], [1.528, 5.65, 5.32], [5.244, 3.019, 11.995], [9.491, 1.085, 6.441], [6.152, 4.007, 9.29], [8.904, 10.156, 5.989], [3.611, 9.394, 7.767], [0.962, 7.053, 6.002], [6.36, 5.45, 10.01], [0.078, 8.168, 9.792], [8.465, 6.82, 9.98], [1.116, 0.196, 9.956], [4.315, 8.009, 12.51], [6.925, 9.618, 10.722], [3.598, 8.287, 11.11], [8.875, 8.168, 7.715], [4.966, 9.235, 8.658], [0.256, 5.11, 8.034], [3.182, 9.917, 11.307], [7.144, 6.557, 10.865], [3.306, 9.262, 6.167], [0.718, 7.858, 11.24], [5.554, 3.001, 10.394], [8.444, 2.309, 6.221], [2.544, 6.551, 24.618], [1.109, 0.211, 19.026], [2.54, 1.302, 24.621], [4.353, 7.889, 19.206], [6.041, 8.991, 24.676], [8.031, 2.904, 19.518], [4.289, 1.341, 22.666], [6.774, 4.902, 14.755], [9.542, 5.18, 23.146], [4.292, 2.594, 24.25], [0.793, 7.843, 24.248], [7.732, 5.701, 16.342], [7.79, 7.844, 24.248], [2.399, 5.31, 20.942], [0.75, 6.868, 20.538], [9.641, 0.543, 20.935], [7.791, 1.344, 22.666], [0.792, 2.593, 24.249], [9.377, 4.392, 19.2], [2.542, 8.992, 24.68], [9.034, 6.55, 15.269], [0.793, 4.065, 22.86], [0.788, 1.343, 22.664], [2.542, 3.743, 24.678], [9.54, 6.548, 24.618], [7.789, 6.594, 22.663], [6.014, 2.64, 20.996], [1.037, 1.462, 20.561], [6.04, 6.55, 24.618], [9.542, 3.739, 24.671], [2.696, 0.14, 21.03], [2.544, 10.43, 23.151], [9.912, 9.561, 19.033], [6.041, 1.301, 24.621], [6.042, 5.18, 23.147], [2.233, 7.462, 15.784], [9.599, 5.435, 20.93], [6.124, 4.034, 19.561], [4.475, 1.39, 20.42], [7.791, 9.317, 22.86], [6.042, 10.43, 23.15], [9.542, 8.988, 24.672], [6.042, 3.742, 24.675], [7.688, 1.165, 20.511], [4.29, 6.591, 22.661], [9.678, 8.134, 20.414], [10.133, 2.598, 13.858], [5.13, 2.526, 18.653], [5.857, 5.534, 20.976], [4.291, 4.065, 22.861], [4.291, 7.842, 24.248], [5.053, 10.074, 15.862], [0.783, 5.542, 18.935], [7.792, 2.594, 24.249], [2.8, 9.253, 19.472], [2.253, 4.118, 19.05], [4.292, 9.315, 22.862], [2.788, 2.604, 20.291], [5.103, 1.23, 17.001], [4.033, 6.479, 20.574], [9.543, 10.43, 23.148], [0.796, 9.316, 22.862], [2.542, 5.18, 23.148], [7.791, 4.066, 22.859], [6.011, 0.061, 21.006], [7.473, 5.332, 18.732], [7.977, 10.289, 19.056], [6.616, 7.193, 16.828], [0.4, 3.026, 19.489], [9.542, 1.298, 24.621], [0.791, 6.591, 22.664], [2.525, 7.894, 21.002], [1.239, 8.154, 18.85], [9.563, 8.859, 17.302], [4.926, 10.322, 13.298], [9.482, 5.084, 13.264], [3.198, 9.232, 15.825], [0.316, 6.885, 16.895], [3.819, 4.94, 15.407], [3.809, 6.381, 13.776], [7.459, 9.42, 16.508], [1.233, 7.405, 13.968], [4.154, 5.057, 18.996], [2.187, 3.721, 17.07], [8.317, 1.697, 11.583], [2.053, 3.206, 14.374], [4.302, 6.67, 16.974], [7.444, 7.397, 20.356], [8.144, 1.995, 14.787], [4.132, 0.194, 18.723], [4.001, 2.286, 15.818], [6.946, 1.397, 16.436], [10.354, 3.286, 15.949]]}, "structure_after_r2SCAN": {"cell_angstrom": [10.5, 10.5, 30.0], "elements": "O O O O Si O O Si O O O Si O O Si O O Si O O O O O O O O O O Si O Si O Si O O Si O Si O O O O Si O Si O O Si O O Si Si Si O O Si O O O O O Si Si O Si Si O Si Si Si O O O O O O O O O O Hf Hf Hf Hf Hf O Hf O O Hf Hf O O O O O O O O Hf O O O Hf Hf O Hf O O Hf Hf O Hf O O Hf O O O O O O Hf O O Hf Hf Hf O O Hf Hf Hf O Hf O O O O O O O O O O O Sr Sr Ag Sr O Ag Sr Ag O O Ag O Sr Sr Ag O O O Ag", "tags": "010000101011000010001100101101100111011101101010101010001111111000110110212121212221211122121222221122121221111222212111122112112111222211111221111111111111111111111", "positions_angstrom": [[1.927, 1.31, 7.716], [7.048, 10.413, 12.086], [3.949, 4.829, 5.945], [0.362, 1.265, 5.595], [1.901, 1.433, 6.083], [4.692, 8.739, 5.461], [9.415, 4.604, 16.943], [2.369, 4.428, 6.075], [1.442, 1.138, 12.44], [0.579, 6.617, 7.519], [0.035, 6.725, 12.2], [6.39, 4.669, 13.12], [9.398, 4.539, 7.296], [5.057, 4.369, 8.146], [8.849, 8.543, 6.141], [2.846, 0.21, 5.569], [0.76, 9.174, 12.033], [0.757, 1.27, 8.833], [10.086, 7.746, 5.42], [2.122, 8.178, 5.94], [8.343, 9.456, 9.918], [7.336, 5.782, 12.338], [7.41, 8.107, 5.508], [7.438, 3.297, 8.521], [6.614, 3.088, 12.708], [5.612, 6.641, 6.755], [4.418, 8.057, 9.673], [2.288, 7.327, 10.934], [5.364, 5.053, 6.715], [9.144, 3.62, 11.202], [1.116, 2.567, 13.135], [6.166, 9.104, 7.579], [8.04, 3.655, 7.044], [1.084, 3.769, 12.003], [0.241, 5.073, 9.65], [9.074, 8.145, 9.3], [9.86, 1.13, 8.028], [1.59, -0.085, 11.403], [4.91, 4.661, 12.397], [0.711, 2.608, 9.693], [2.357, 2.89, 5.522], [6.619, 7.978, 11.133], [3.232, 3.348, 15.482], [6.804, 4.389, 6.234], [0.118, 3.765, 10.628], [1.598, 4.3, 7.531], [5.735, 10.162, 9.788], [5.981, 8.136, 6.271], [4.084, 2.027, 12.379], [1.528, 5.65, 5.32], [5.119, 3.055, 11.883], [9.491, 1.085, 6.441], [6.148, 3.985, 9.266], [8.904, 10.156, 5.989], [3.611, 9.394, 7.767], [0.962, 7.053, 6.002], [6.368, 5.409, 9.999], [0.104, 8.08, 9.757], [8.478, 6.768, 9.935], [1.009, 0.134, 9.922], [4.324, 8.086, 12.487], [6.944, 9.549, 10.745], [3.601, 8.267, 11.073], [8.875, 8.168, 7.715], [4.966, 9.235, 8.658], [0.256, 5.11, 8.034], [3.118, 9.88, 11.204], [7.178, 6.497, 10.841], [3.306, 9.262, 6.167], [0.742, 7.739, 11.195], [5.493, 2.959, 10.31], [8.444, 2.309, 6.221], [2.539, 6.428, 24.393], [1.107, 0.09, 18.794], [2.535, 1.179, 24.396], [4.38, 7.732, 19.032], [6.036, 8.868, 24.452], [8.069, 2.782, 19.346], [4.284, 1.218, 22.442], [6.796, 4.788, 14.667], [9.537, 5.057, 22.922], [4.287, 2.472, 24.026], [0.788, 7.72, 24.024], [7.694, 5.609, 16.262], [7.786, 7.721, 24.023], [2.385, 5.152, 20.729], [0.698, 6.723, 20.303], [9.653, 0.411, 20.712], [7.786, 1.221, 22.441], [0.787, 2.47, 24.024], [9.391, 4.276, 18.955], [2.537, 8.869, 24.455], [8.849, 6.679, 15.187], [0.788, 3.942, 22.636], [0.783, 1.22, 22.44], [2.537, 3.62, 24.453], [9.535, 6.425, 24.394], [7.784, 6.471, 22.439], [6.002, 2.505, 20.815], [1.036, 1.318, 20.327], [6.035, 6.428, 24.394], [9.537, 3.616, 24.447], [2.696, -0.01, 20.798], [2.539, 10.307, 22.927], [9.874, 9.453, 18.777], [6.036, 1.179, 24.396], [6.036, 5.057, 22.923], [2.248, 7.274, 15.693], [9.675, 5.232, 20.712], [6.149, 3.883, 19.383], [4.487, 1.229, 20.186], [7.786, 9.194, 22.636], [6.037, 10.308, 22.926], [9.537, 8.865, 24.447], [6.037, 3.619, 24.45], [7.689, 1.037, 20.313], [4.284, 6.469, 22.437], [9.564, 7.887, 20.014], [10.148, 2.582, 13.854], [5.251, 2.316, 18.442], [5.871, 5.427, 20.752], [4.286, 3.942, 22.636], [4.286, 7.719, 24.024], [5.172, 9.886, 15.565], [0.821, 5.415, 18.683], [7.787, 2.472, 24.024], [2.79, 9.098, 19.253], [2.263, 3.964, 18.886], [4.287, 9.192, 22.637], [2.8, 2.441, 20.08], [5.283, 0.943, 16.824], [4.023, 6.312, 20.373], [9.538, 10.307, 22.924], [0.79, 9.193, 22.637], [2.537, 5.057, 22.924], [7.786, 3.944, 22.635], [5.996, -0.095, 20.8], [7.482, 5.176, 18.505], [7.924, 10.07, 18.988], [6.593, 7.107, 16.791], [0.41, 2.881, 19.234], [9.537, 1.175, 24.396], [0.786, 6.468, 22.439], [2.498, 7.735, 20.763], [1.192, 8.056, 18.644], [9.558, 8.932, 16.992], [4.831, 10.489, 13.155], [9.489, 4.981, 13.308], [3.408, 8.903, 15.538], [0.253, 6.863, 16.719], [3.952, 4.733, 15.216], [3.884, 6.361, 13.686], [7.607, 8.986, 15.662], [1.279, 7.198, 13.87], [4.177, 4.865, 18.824], [2.385, 3.477, 16.929], [8.348, 1.654, 11.716], [2.123, 2.965, 14.339], [4.298, 6.428, 16.847], [7.201, 7.595, 19.934], [8.536, 1.775, 14.97], [4.169, 0.004, 18.505], [4.227, 2.081, 15.628], [7.142, 1.053, 16.296], [10.724, 2.89, 16.219]]}, "run_times": ["melt and quench of 2 cells with the learned potential PET-MAD, 64 runs (165 atoms): 2,866 to 7,043 s each on 4 vCPUs (AMD EPYC, Intel Xeon).", "r²SCAN relaxation, 124 runs (165 atoms): 115 to 1,288 s each on 16 vCPUs (AMD EPYC, Intel Xeon).", "HSE06 single point, 4 runs (165 atoms): 513 to 999 s each on 16 vCPUs (AMD EPYC, Intel Xeon)."]}